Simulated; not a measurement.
{"formula": "SrSnO3", "space_group": "Pnma", "property": "pair of antisites", "of": {"defect": "Sn and Sr on each other's sites", "charge": 0}, "method": {"name": "r²SCAN supercell, relaxed in a fixed cell", "program": "dft", "known_error": "It wasn't checked against measurement; in seven tests a larger cell changed it by up to 0.34 eV, and may change it by more where the two atoms aren't neighbours or leave their sites."}, "notes": ["Two nearby atoms of unlike elements, from among Sn and Sr, were exchanged in a supercell of 80 atoms that repeats every 11.4 Å, and all atoms were relaxed in the fixed cell.", "Only the neutral defect was calculated, though in a crystal with a gap a charged one may cost less.", "The values leave out spin–orbit coupling.", "The remaining notes are on the crystal's structure and ground state.", "The gap in r²SCAN is typically 20 to 30% too narrow, by our tests."], "values": {"energy_to_exchange_two_nearby_atoms_eV": 4.6}, "structure": {"cell": {"a": 5.73, "b": 8.087, "c": 5.721}, "sites": [["Sr", "4c", 0.0268, 0.25, 0.4944], ["Sn", "4a", 0, 0, 0], ["O", "4c", 0.4865, 0.25, 0.5673], ["O", "8d", 0.2178, 0.5354, 0.7174]], "relaxed_in": "r²SCAN", "starting_structure": "a measured one from the Crystallography Open Database"}, "ground_state": {"method": "r²SCAN", "program": "dft", "energy_above_hull_meV_per_atom": 0, "magnetic_order": "none"}, "notes_on_the_results": {"notes": ["The cheapest pair is Sn–Sr (3.38 Å), whose exchange takes 4.60 eV.", "The mean distance to the atoms that were nearest to each site goes from 2.06 to 2.32 Å with Sr on Sn's site (6 O, which end at 2.25 to 2.41 Å) and from 2.63 to 2.33 Å with Sn on Sr's site (6 O, which end at 2.09 to 3.20 Å). The distances that shorten by 0.4 Å or more, to under 3.6 Å, are 1 O–Sn from 2.67 to 2.09 Å, 1 O–Sn from 2.54 to 2.13 Å, 2 O–Sn from 2.81 to 2.16 Å, 3 O–O from 3.53 to 2.91 Å, 1 O–O from 4.27 to 3.35 Å, 1 O–O from 4.52 to 3.50 Å and 1 more, which may include new bonds. Besides, 2 O move by 0.6 to 0.7 Å.", "The crystal's gap in r²SCAN is 2.62 eV, and the swap leaves no level deep in it, and no free electrons or holes.", "A learned potential (PET-OMat) gave DFT its first guesses, and found no other low minimum by pushing the atoms around this pair, leaving aside any in which it goes back. Also relaxed: Sn–Sr (3.63 Å), 0.08 eV higher; Sn–Sr (3.53 Å), 0.20 eV higher; Sn–Sr (3.48 Å), 0.24 eV higher."]}, "run_times": {"this_property": ["The learned potential PET-OMat, relaxations of a supercell with an antisite pair (80 atoms, 4 defect positions): 1.7 min on 16 vCPUs (AMD EPYC).", "r²SCAN relaxation in a fixed cell, 7 runs (80 atoms, 8 k-points): from 36 s (5 steps) to 53 s (6 steps) on 16 vCPUs (AMD EPYC), summing to 5.0 min.", "r²SCAN single point, 14 runs (80 atoms): from 41 s (8 k-points, spin-polarised) to 79 s (16 k-points) on 16 vCPUs (AMD EPYC), summing to 13 min.", "r²SCAN single point, 2 runs (20 atoms): 12 s (32 k-points) and 15 s (64 k-points) on 4 vCPUs (AMD EPYC).", "Together these used 5.4 vCPU-hours.", "Its runs, timed or not, include those on the perfect crystal."]}}